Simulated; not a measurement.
{"formula": "V4WCr3", "space_group": "Pmmm", "property": "optical response and colour of a metal", "method": {"name": "r²SCAN", "program": "dft", "known_error": "In our tests on 21 metals, its reflectance near 633 nm missed the measured one by 4 percentage points in the median, but by 19 to 28 in copper, TiN and AuAl₂, and in an earlier test by 38 in VN."}, "notes": ["The spectrum is that of independent particles, without local fields or spin–orbit coupling. The free electrons' damping isn't calculated, but taken as 0.1 eV. The transitions between bands are smeared by 0.1 eV, and their lifetimes, which would smooth peaks and dips, are left out.", "A reflectance is a flat surface's at normal incidence, and the colour is that of its mirror reflection in daylight. They and ε are means over polarisations. The film is free-standing and has that mean ε, and the sunlight is AM1.5G. The sphere is far smaller than the wavelength, and a value for a range is a mean over photon energy.", "These are the figures of the magnetic order that is given, and can change much with that order. The plasma energy and colour can be far off if the moments are false.", "The lowest plasmon is taken as the first energy at which ε₁ rises through zero with an ε₂ under 2, or under 5 if that zero is sharp. The strongest peak of energy loss can lie far higher. Over 8 eV ε₁ often grazes zero, so the plasmon can be many eV wide, and another zero could have counted. Its energy hasn't been tested against measurement.", "The remaining notes are on the crystal's structure and ground state.", "r²SCAN puts the magnetic metals Cr, Fe and Co too low in energy beside many of their compounds, so one that has been made can seem unstable, most of all where that element is among its competing phases.", "r²SCAN can give a metal moments that are too large, or that the real one lacks, and can choose the wrong order."], "values": {"unscreened_plasma_energy_of_free_electrons_eV": 5.68, "least_unscreened_plasma_energy_over_polarisations_eV": 4.8, "polarisation_of_plasmon_and_onset": "along a", "lowest_plasmon_eV": 10.79, "interband_onset_eV": null, "reflectance_percent": {"450 nm": 57, "550 nm": 55, "633 nm": 54, "650 nm": 53}, "permittivity_at_633_nm": {"ε1": 10, "ε2": 26}, "interband_ε2": {"0.5 eV": 63, "0.75 eV": 35, "1 eV": 28, "1.25 eV": 17, "1.5 eV": 18, "2 eV": 26, "3 eV": 28, "5 eV": 11}, "colour_CIELAB": {"L*": 79, "a*": 0, "b*": -2, "C*": 2}, "sunlight_absorbed_by_an_opaque_piece_percent": 39, "daylight_through_a_10_nm_film_percent": 15, "width_of_hyperbolic_range_eV": 0.0, "absorption_of_a_small_sphere_in_water_um2_per_um3": {"400 to 700 nm": 8.3, "700 to 1350 nm": 5.6}, "mean_interband_ε2_from_800_to_2500_nm": 29}, "structure": {"cell": {"a": 2.972, "b": 4.202, "c": 8.424}, "sites": [["V", "1a", 0, 0, 0], ["V", "1c", 0, 0, 0.5], ["V", "2r", 0, 0.5, 0.2604], ["W", "1f", 0.5, 0.5, 0], ["Cr", "1h", 0.5, 0.5, 0.5], ["Cr", "2s", 0.5, 0, 0.2565]], "relaxed_in": "r²SCAN", "starting_structure": "a calculated one from the Alexandria database"}, "ground_state": {"method": "r²SCAN", "program": "dft", "energy_above_hull_meV_per_atom": 56, "magnetic_order": "ferrimagnetic"}, "notes_on_the_results": {"notes": ["The free electrons' plasma energy is 5.68 eV (6.5 along a, 5.6 along b and 4.8 along c). The plasmon is given for light polarised along a, where the crystal conducts best. That polarisation's ε₁ first rises through zero at 1.42 eV, but with an ε₂ of 16 that is too damped to count as a plasmon. The lowest zero that is sharp, or has little loss, is the plasmon at 10.79 eV.", "Up to 8 eV, the mean ε₂ of the transitions between bands has a local peak of 28 at 3.2 eV. For light polarised along a, the ε₂ of the transitions between bands is already over 1 at 0.3 eV, the lowest energy that is looked at, so no onset is given. A clear window, in which it stays under 1 just above the plasmon, is looked for only where the plasmon lies under 5 eV.", "Between 0.5 and 5 eV, a small sphere of it in water absorbs with its most prominent peak at 1.37 eV, where its cross-section for each volume is 8.4 μm² per μm³ and ε is −3.3 + 16i for the polarisation that absorbs most. By 5 eV that cross-section has risen further, to 31. The sphere's plasmon needs ε₁ near −3.5 and a small ε₂.", "From 3.12 eV to 3.36 eV, ε₁ is negative for one polarisation and positive for another. But to count as hyperbolic it has to be larger in size than ε₂ in both, and no such range is 0.05 eV wide. Within that stretch it comes nearest at 3.25 eV, where ε is −2.0 + 29i along a, −0.64 + 29i along b and 1.9 + 28i along c."]}, "run_times": {"this_property": ["r²SCAN single point with independent-particle optics (8 atoms, 840 k-points, 420-point k-mesh for the optics, 130 bands, k·p interpolation between the k-points, spin-polarised): 69 s on 16 vCPUs (AMD EPYC)."]}}